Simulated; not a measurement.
{"formula": "CrCoRu2", "space_group": "P4/mmm", "property": "magnetic ordering temperature, exchange couplings and magnons", "method": {"name": "r²SCAN linear response, with a classical Monte Carlo", "program": "The DFT code and UppASD 6.0.2"}, "notes": ["The spins are turned slightly, with all the electrons free to relax, and the energy is mapped on E = −Σ J e·e over pairs of unit vectors, so a positive J favours parallel spins.", "In a ferrimagnet the Curie–Weiss temperature describes only the susceptibility far above the transition, and says little about the transition itself.", "The Curie–Weiss temperature is much rougher than an ordering temperature, and can have the wrong sign where couplings compete.", "A coupling's neighbours are the number of such pairs that an atom of its first site has, on average.", "The remaining notes are on the crystal's structure and ground state.", "r²SCAN puts the magnetic metals Cr, Fe and Co too low in energy beside many of their compounds, so one that has been made can seem unstable, most of all where that element is among its competing phases.", "r²SCAN can give a metal moments that are too large, or that the real one lacks, and can choose the wrong order."], "caution": "Some of these results are doubtful; see the notes after them.", "values": {"curie_temperature_K": 1210, "mean_field_temperature_K": 1500, "curie_weiss_temperature_K": -43, "model_keeps_the_order": true, "magnon_bandwidth_meV": 564, "mean_spins_with_what_they_induce_μB": {"Cr": 2.53, "Co": 1.51}, "chief_couplings": [{"pair": "Cr–Co", "distance_Å": 2.67, "neighbours": 4, "spins": "opposed", "J_meV": -39.5}, {"pair": "Cr–Co", "distance_Å": 4.47, "neighbours": 8, "spins": "opposed", "J_meV": -9.6}, {"pair": "Cr–Cr", "distance_Å": 3.59, "neighbours": 2, "spins": "parallel", "J_meV": 2.2}, {"pair": "Cr–Cr", "distance_Å": 3.77, "neighbours": 4, "spins": "parallel", "J_meV": 19.1}, {"pair": "Cr–Cr", "distance_Å": 5.21, "neighbours": 8, "spins": "parallel", "J_meV": 21.2}, {"pair": "Cr–Cr", "distance_Å": 5.34, "neighbours": 4, "spins": "parallel", "J_meV": 12.7}, {"pair": "Cr–Cr", "distance_Å": 6.43, "neighbours": 8, "spins": "parallel", "J_meV": -4.0}, {"pair": "Co–Co", "distance_Å": 3.59, "neighbours": 2, "spins": "parallel", "J_meV": 2.0}, {"pair": "Co–Co", "distance_Å": 3.77, "neighbours": 4, "spins": "parallel", "J_meV": 2.5}, {"pair": "Co–Co", "distance_Å": 5.21, "neighbours": 8, "spins": "parallel", "J_meV": -7.3}]}, "structure": {"cell": {"a": 3.775, "c": 3.59}, "sites": [["Cr", "1a", 0, 0, 0], ["Co", "1c", 0.5, 0.5, 0], ["Ru", "2e", 0, 0.5, 0.5]], "relaxed_in": "r²SCAN", "starting_structure": "a calculated one from the Alexandria database"}, "ground_state": {"method": "r²SCAN", "program": "dft", "energy_above_hull_meV_per_atom": 128, "magnetic_order": "ferrimagnetic"}, "notes_on_the_results": {"notes": ["In this calculation it is a metal. The moment on Ru (0.73 μB) counts as induced, and not as a spin. Induced moments are by Hirshfeld's partitioning. The spins of Cr are given the atoms' own moments, by Hirshfeld's partitioning, since the DFT code's figure for the moment that turns with each is much smaller, or of the other sign. The magnons depend on that choice, and are rough.", "All of one atom's couplings add up to: Cr +496, Co +181 meV. In such a sum each counts as positive where it favours this order. The model fades them out between 12 and 24 Å, and each sum is of the faded ones, though the chief couplings are given whole. In the model, parallel spins lie 226 meV per spin above this order, with the structure held.", "In the model this order is stable against every small turn, so no spiral, canting or other order lies lower.", "The magnons are from linear spin-wave theory without anisotropy, and the stiffness D of ħω = Dq² is 6300 meV Å². That is an exchange stiffness A of 20 pJ/m. The stiffness is for the crystal's own net moment, which is 0.40 times the sum of the model's spins. With the two so far apart, neither stiffness is given as a value. The higher magnons would be broadened by the electrons' spin flips.", "The response is on a k-mesh of 2,000 points, with a smearing of 0.1 eV.", "A metal's distant couplings converge slowly. In our test on 142 metals of up to 16 atoms, by the force theorem, a k-mesh 1.5 times as fine, with the couplings faded out by 36 Å, changed the mean-field temperature by a median 1%. It changed those stiffnesses and magnon speeds that we would give as values by a median 3%, and one in ten by over 14%, and it reversed the order's stability against small turns in 9 of the metals.", "The remaining notes are on the crystal's structure and ground state.", "The ground state leaves out spin–orbit coupling, which is strong on Ru, and can change or remove the moments, and with them the order and any gap."]}, "run_times": {"this_property": ["r²SCAN single point (4 atoms, 250 k-points, spin-polarised, light settings): 7 s on 4 vCPUs (Intel Xeon).", "r²SCAN single point with exchange couplings (4 atoms, 2,000 k-points, spin-polarised): 7.4 min on 4 vCPUs (Intel Xeon).", "UppASD, classical Heisenberg Monte Carlo temperature scan with the model's ground state and spin waves (2 spins and 2,220 couplings per cell, supercells of some thousands of spins): 7.5 min on 4 vCPUs (AMD EPYC).", "Together these used 60 vCPU-minutes."]}}